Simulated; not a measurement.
{"material": "amorphous Si₄₈C₂₂N₂₁B₉ at 2.613 g/cm³", "family": "covalent amorphous films", "design": {"base": "Si", "second": "N", "second_percent": 21, "third": "B", "third_percent": 9, "fourth": "C", "fourth_percent": 22, "packing": 97}, "nominal_atomic_percent": {"B": 9.0, "C": 22.0, "N": 21.0, "Si": 48.0}, "method": "One cell of this glass, which learned potentials quenched from the melt and DFT then relaxed. One cell's values scatter about the glass's. Springs hindered gas molecules from forming while it was hot, and where there is Si they also hinder any O from bonding to C or H. The density is an input. So fast a quench leaves far more dangling bonds than a real film has, and the composition may really crystallise or unmix. VASP then calculated the cells in r²SCAN+rVV10 at one k-point, without spin. A cell counts as relaxed if no force is over 0.15 eV/Å. A learned potential proposes how the ions follow a strain or a field, and directions in which it slides are pinned. That can leave one cell's modulus a fifth too high. The moduli are Voigt's averages, an upper bound. Neighbours are counted within 0.4 Å of the sum of their covalent radii but not across four-membered rings, and their means are over the atoms other than hydrogen. The mean bond length averages each kind of bond's median, and leaves out bonds to hydrogen. The formation energy is from the elements' crystals and molecules, whose runs had their own cutoff and k-meshes, with no correction. The electrons' responses are plain r²SCAN's. The spectrum is of independent electrons on a finer mesh, with the empty bands raised by HSE06's shift. The index is at 633 nm, from ε∞ in a finite field, with that spectrum's dispersion. A defect's absorption can pull a cell's index below √ε∞.", "check_against_measurements": {"summary": "Against measurements on deposited films, at their measured densities, this method's mean error, and its root-mean-square error in a change, were: Young's modulus 15% high and 31% (9 cases, and 4 with no value); index 31% high and 76% (10 cases, and 7 with no value); dielectric constant κ 4% low and 23% (13 cases, and 1 with no value). Over amorphous materials of all sorts, they were 1% high and 2% for 50 bond lengths, and 1% high and 13% for 53 coordination numbers. The index did no better than predicting no change. No formation energy or thermal conductivity was compared.", "properties": {"Young's modulus": {"bar": "missed, with an error in a change of 31%, against a bar of 22% and 143% for predicting no change", "least_change_taken_as_resolved": "37%"}, "dielectric constant κ": {"bar": "missed, with an error in a change of 23%, against a bar of 15% and 40% for predicting no change", "least_change_taken_as_resolved": "27%"}, "mean bond length": {"bar": "missed, with an error in a change of 2.7% among films, against a bar of 2% and 22% for predicting no change", "least_change_taken_as_resolved": "4%"}, "mean coordination number": {"bar": "missed, with an error in a change of 13% (15% among films), against a bar of 10% and 69% for predicting no change", "least_change_taken_as_resolved": "17%"}}, "failed": {"refractive index": "an error in a change of 76%, against a bar of 3.5% and 18% for predicting no change"}}, "atoms_in_the_cell": {"B": 9, "C": 22, "N": 21, "Si": 48}, "density_g_per_cm3": 2.613, "youngs_modulus_gpa": 209.94, "mean_coordination": 3.68, "mean_bond_length_angstrom": 1.909, "formation_energy_ev_per_atom": -0.249, "pressure_gpa": -5.982, "static_dielectric_constant": 11.783, "refractive_index": 3.12, "bulk_modulus_gpa": 116.021, "shear_modulus_gpa": 87.59, "electronic_dielectric_constant": 8.011, "hse06_gap_between_levels_at_gamma_ev": 1.444, "failures": [], "structure_from_the_learned_potential": {"cubic_cell_side_angstrom": 10.839, "positions_angstrom": {"B": [[10.299, 7.67, 8.255], [8.595, 10.589, 2.796], [0.881, 8.853, 8.211], [4.409, 7.242, 1.169], [6.874, 0.449, 0.883], [3.474, 1.478, 7.281], [8.422, 8.477, 6.548], [2.977, 5.602, 10.478], [4.145, 3.688, 10.577]], "C": [[8.367, 3.139, 9.482], [1.871, 9.749, 3.65], [6.26, 0.158, 5.213], [9.04, 6.117, 2.818], [7.183, 0.26, 8.293], [1.913, 1.641, 10.536], [0.521, 1.911, 5.932], [9.92, 0.136, 3.861], [8.292, 2.063, 5.842], [9.615, 3.062, 3.446], [3.527, 1.866, 5.734], [7.971, 9.135, 2.845], [1.642, 1.935, 2.909], [10.263, 0.556, 9.038], [10.197, 2.513, 0.864], [9.689, 5.465, 0.145], [10.511, 8.048, 4.401], [7.422, 3.759, 1.465], [7.342, 7.074, 0.452], [0.898, 9.701, 6.688], [0.8, 7.758, 1.374], [1.569, 9.408, 9.67]], "N": [[6.216, 9.959, 0.837], [5.444, 3.983, 9.994], [2.2, 6.628, 9.853], [3.829, 8.416, 0.503], [7.966, 0.775, 1.89], [3.976, 3.117, 1.111], [8.9, 9.994, 6.309], [2.922, 4.253, 9.954], [2.378, 0.844, 7.938], [4.299, 10.734, 9.725], [3.658, 0.215, 1.573], [2.252, 6.789, 3.762], [1.936, 4.218, 4.786], [0.258, 10.678, 1.222], [7.753, 8.043, 5.239], [3.893, 5.909, 0.836], [0.906, 4.826, 2.182], [9.62, 7.526, 6.934], [5.44, 7.531, 2.188], [4.765, 1.868, 7.884], [6.379, 1.435, 10.712]], "Si": [[6.821, 8.462, 1.55], [4.08, 5.231, 6.756], [2.582, 0.185, 9.507], [1.172, 8.079, 3.229], [1.478, 3.29, 9.564], [10.677, 6.097, 1.595], [6.466, 3.941, 3.13], [4.529, 10.035, 0.451], [4.88, 8.341, 3.629], [8.135, 5.602, 1.238], [8.912, 3.853, 6.352], [6.806, 7.201, 9.589], [7.588, 9.117, 8.413], [2.001, 2.462, 4.823], [0.126, 9.205, 0.371], [9.204, 6.411, 9.435], [6.826, 3.114, 10.676], [10.043, 3.764, 10.367], [0.787, 0.61, 7.29], [2.257, 8.078, 10.734], [10.295, 9.702, 5.324], [9.755, 9.478, 9.257], [4.939, 2.939, 6.369], [8.728, 4.641, 4.023], [0.702, 0.206, 2.903], [6.627, 2.126, 4.887], [0.3, 3.179, 2.357], [5.596, 0.892, 9.107], [10.58, 6.739, 5.736], [8.678, 2.416, 1.928], [8.79, 7.74, 3.792], [3.398, 7.245, 5.076], [4.317, 0.247, 5.136], [9.808, 1.763, 4.781], [3.587, 10.234, 3.128], [2.207, 5.116, 3.34], [7.665, 0.369, 6.476], [1.621, 5.175, 6.381], [1.325, 6.713, 8.321], [0.179, 1.103, 0.003], [5.716, 5.224, 8.679], [0.362, 3.396, 7.186], [8.002, 4.618, 8.308], [2.868, 1.775, 1.361], [2.446, 9.458, 5.568], [8.605, 1.377, 8.859], [6.788, 9.284, 4.425], [4.156, 4.583, 2.1]]}}, "structure_relaxed_by_dft": {"cubic_cell_side_angstrom": 10.839, "positions_angstrom": {"B": [[10.297, 7.846, 8.265], [8.626, 10.58, 2.808], [0.799, 8.954, 8.255], [4.408, 7.238, 1.128], [6.946, 0.427, 0.88], [3.525, 1.55, 7.243], [8.407, 8.488, 6.552], [2.933, 5.577, 10.487], [4.115, 3.666, 10.539]], "C": [[8.359, 3.221, 9.496], [1.891, 9.75, 3.692], [6.287, 0.189, 5.156], [9.05, 6.112, 2.816], [7.1, 0.208, 8.234], [1.83, 1.616, 10.532], [0.568, 1.928, 5.799], [9.915, 0.12, 3.864], [8.31, 2.059, 5.831], [9.606, 3.086, 3.473], [3.568, 1.892, 5.678], [8.005, 9.129, 2.806], [1.661, 1.942, 2.902], [9.847, 0.468, 9.571], [10.198, 2.522, 0.938], [9.734, 5.474, 0.152], [10.524, 8.042, 4.398], [7.416, 3.785, 1.478], [7.341, 7.075, 0.39], [0.884, 9.692, 6.678], [0.834, 7.739, 1.416], [1.565, 9.424, 9.616]], "N": [[6.224, 9.985, 0.816], [5.425, 3.979, 9.972], [2.136, 6.605, 9.873], [3.829, 8.414, 0.45], [7.982, 0.772, 1.907], [3.969, 3.092, 1.071], [8.883, 9.985, 6.304], [2.875, 4.227, 9.943], [2.446, 0.869, 7.887], [4.273, 10.821, 9.734], [3.645, 0.202, 1.549], [2.305, 6.795, 3.796], [1.989, 4.255, 4.788], [0.305, 10.635, 1.31], [7.762, 8.055, 5.217], [3.884, 5.893, 0.822], [0.929, 4.831, 2.224], [9.641, 7.589, 6.938], [5.451, 7.532, 2.145], [4.792, 1.96, 7.843], [6.632, 1.415, 10.578]], "Si": [[6.847, 8.463, 1.501], [4.076, 5.216, 6.734], [2.531, 0.215, 9.492], [1.201, 8.074, 3.253], [1.414, 3.246, 9.566], [10.704, 6.091, 1.615], [6.448, 3.931, 3.122], [4.528, 10.044, 0.423], [4.91, 8.37, 3.576], [8.15, 5.623, 1.205], [8.929, 3.799, 6.386], [6.626, 7.252, 9.624], [7.504, 9.109, 8.429], [2.061, 2.503, 4.745], [0.066, 9.16, 0.495], [9.589, 6.232, 9.284], [6.849, 3.2, 10.672], [10.034, 3.727, 10.416], [1.073, 0.617, 6.93], [2.224, 8.09, 10.712], [10.275, 9.687, 5.327], [9.577, 9.457, 9.462], [4.991, 2.973, 6.29], [8.709, 4.652, 4.047], [0.725, 0.201, 2.96], [6.668, 2.121, 4.844], [0.3, 3.193, 2.39], [5.564, 0.885, 9.012], [10.617, 6.773, 5.77], [8.677, 2.434, 1.954], [8.804, 7.733, 3.775], [3.503, 7.258, 5.067], [4.35, 0.259, 5.102], [9.8, 1.751, 4.745], [3.599, 10.249, 3.112], [2.248, 5.135, 3.335], [7.681, 0.382, 6.476], [1.606, 5.097, 6.402], [1.086, 6.445, 8.452], [0.084, 1.062, 0.113], [5.713, 5.241, 8.67], [0.362, 3.325, 7.188], [8.034, 4.67, 8.29], [2.831, 1.764, 1.331], [2.502, 9.443, 5.558], [8.289, 1.303, 9.28], [6.829, 9.31, 4.374], [4.17, 4.554, 2.074]]}}, "run_times": ["melt and quenches on learned NEPs in LAMMPS, and an anneal on PET-MAD-S 1.6, 6 runs (100 atoms): 4,963 to 5,049 s each on 4 vCPUs (AMD EPYC).", "r²SCAN+rVV10 relaxation in VASP, 6 runs (100 atoms): 303 to 1,634 s each on 16 vCPUs (AMD EPYC, Intel Xeon).", "r²SCAN response to a field in VASP, 4 runs (100 atoms): 1,109 to 2,362 s each on 16 vCPUs (AMD EPYC, Intel Xeon).", "r²SCAN+rVV10 force constants in VASP, 4 runs (100 atoms): 487 to 1,419 s each on 16 vCPUs (AMD EPYC, Intel Xeon).", "r²SCAN+rVV10 elastic constants in VASP, 6 runs (100 atoms): 440 to 1,117 s each on 16 vCPUs (AMD EPYC, Intel Xeon).", "HSE06 levels in VASP, 4 runs (100 atoms): 77 to 151 s each on 16 vCPUs (AMD EPYC, Intel Xeon).", "r²SCAN optical spectrum in VASP, 4 runs (100 atoms): 370 to 678 s each on 16 vCPUs (AMD EPYC, Intel Xeon)."]}